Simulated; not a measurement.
{"formula": "Y3AuO", "space_group": "Cmcm", "property": "relaxed structure and formation energy", "method": {"name": "r²SCAN", "program": "our DFT code", "known_error": "On compounds other than oxides and halides in our tests, it missed measured formation enthalpies by 0.06 eV per atom and volumes by 1.6% on average. Its competing phases and elements may have used any of our builds. Put on one zero, their energies agreed within 0.13 meV per atom in nine of ten, but about one magnetic run in fifty ended in another state."}, "notes": ["A learned potential took the relaxation's first steps, and DFT finished it. No distortion of lower symmetry was looked for, except any that an order of spins or orbitals brings, so the crystal may be unstable against one.", "The values with spin–orbit coupling rest on a further run, with no atom moved. All the others leave it out. In our tests on six compounds, our DFT code and VASP differed by 0.01 eV per atom on average in the coupling's effect on the formation energy.", "The hull is built from a list of measured and predicted phases of these elements, in the same method. Most of those were relaxed by a learned potential and then loosely by DFT, which in a few left the potential's cell as it was.", "In our tests the cohesive energies of 22 transition metals missed by 0.4 eV per atom on average, and a compound carries its elements' errors in proportion.", "The states at the Fermi level are averaged over about 0.1 eV.", "A label such as Y1 counts that element's sites, in the structure's order.", "The formation energy is relative to hcp Y (ferromagnetic in r²SCAN, unlike the real metal; the moments lower that metal by about 40 meV per Y atom), fcc Au and O₂ molecules.", "Our list of phases has no other structure of this formula, so none was compared."], "structure": {"cell": {"a": 3.653, "b": 12.277, "c": 9.477}, "sites": [["Y", "4c", 0, 0.059, 0.25], ["Y", "8f", 0, 0.3724, 0.0592], ["Au", "4c", 0, 0.7516, 0.25], ["O", "4a", 0, 0, 0]], "relaxed_in": "r²SCAN", "before_relaxation": {"source": "a calculated one from the Alexandria database", "space_group": "Cmcm", "cell": {"a": 3.681, "b": 12.371, "c": 9.484}, "sites": [["Y", "4c", 0, 0.0569, 0.25], ["Y", "8f", 0, 0.3716, 0.0576], ["Au", "4c", 0, 0.7513, 0.25], ["O", "4a", 0, 0, 0]]}}, "values": {"formation_energy_eV_per_atom": -1.658, "energy_above_hull_meV_per_atom": 58, "cohesive_energy_eV_per_atom": 5.38, "band_gap_eV": 0.0, "states_at_fermi_level_per_eV_per_atom": 0.79, "unenhanced_sommerfeld_coefficient_mJ_per_K2_per_mol_of_atoms": 1.86, "density_g_per_cm3": 7.5, "volume_Å3_per_atom": 21.25, "magnetic_order": "none", "formation_energy_with_spin_orbit_eV_per_atom": -1.678, "band_gap_with_spin_orbit_eV": 0.0, "states_at_fermi_level_with_spin_orbit_per_eV_per_atom": 0.74, "dimensions_of_bonding": 3, "is_polar": false, "nearest_neighbours_Å": {"Y–O": 2.47, "Y–Au": 2.97}, "neighbours": {"Y1": "2 O at 2.48 Å (146° apart), 2 Au at 2.99 Å and 10 Y (4 at 3.44, 4 at 3.55 and 2 at 3.65 Å)", "Y2": "2 O at 2.47 Å (95° apart), 3 Au (2 at 2.97 and 1 at 3.30 Å) and 10 Y at 3.33 to 3.69 Å", "Au": "8 Y (4 at 2.97, 2 at 2.99 and 2 at 3.30 Å)", "O": "6 Y (4 at 2.47 and 2 at 2.48 Å) [OY₆ octahedron, angles 85 to 95°]"}, "shortest_distances_of_other_pairs_Å": {"Au–Au": 3.65}, "lowest_mixture_of_other_formulas": [{"formula": "Y2Au", "space_group": "Pnma", "share_of_atoms": 0.6, "formation_energy_eV_per_atom": -0.709, "structure_is_from": "the Materials Project"}, {"formula": "Y2O3", "space_group": "Ia-3", "share_of_atoms": 0.333, "formation_energy_eV_per_atom": -3.871, "structure_is_from": "the Materials Project"}, {"formula": "Y", "share_of_atoms": 0.067}], "energy_above_that_mixture_meV_per_atom": 58}, "notes_on_the_results": {"notes": ["The relaxed crystal is itself among the listed phases, one from Alexandria.", "Weak moments appear on a coarse mesh of k-points, but the finest leaves only a net 0.13 μB in its cell of 10 atoms, which counts as a trace."]}, "run_times": {"relaxation_and_ground_state": ["The learned potential PET-MAD, first guess at the structure, which DFT may not use (10 atoms): 14 s on 4 vCPUs (AMD EPYC).", "Our DFT code, r²SCAN single point, 11 runs: from 7 s (10 atoms, 160 k-points, light settings) to 86 s (10 atoms, 432 k-points, spin-polarised) on 4 vCPUs, summing to 6.5 min.", "Our DFT code, r²SCAN single point (20 atoms, 96 k-points, spin-polarised, light settings): 53 s on 16 vCPUs (AMD EPYC).", "Our DFT code, r²SCAN relaxation (10 atoms, 160 k-points, spin-polarised, 5 steps): 39 s on 4 vCPUs (AMD EPYC 9R45).", "Our DFT code, r²SCAN single point with band energies (10 atoms, 288 k-points, bands at 187 k-points): 46 s on 4 vCPUs (Intel Xeon 6975P-C).", "Our DFT code, r²SCAN single point with density of states (10 atoms, 96 k-points, 768-point k-mesh for the density of states): 41 s on 4 vCPUs (Intel Xeon Platinum 8488C).", "Our DFT code, r²SCAN+SOC single point with density of states (10 atoms, 96 k-points, 768-point k-mesh for the density of states): 26 s on 16 vCPUs (AMD EPYC).", "Together these used 56 vCPU-minutes."]}}